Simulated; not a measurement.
{"formula": "Y2W2O7", "space_group": "C2/m", "property": "phonon spectrum", "method": {"name": "harmonic phonons by finite displacements in r²SCAN+U", "program": "The DFT code for the forces and phonopy 4.13 for the interpolation, with our own scripts for the force constants and sums", "known_error": "In our tests of r²SCAN on magnetic insulators, mostly with a U, the highest optical frequency at Γ, without any longitudinal shift, was typically 1% from the measured one and at worst 35% (17 crystals), and the entropy, which lacks the spins' part, up to 22% too low (4)."}, "notes": ["The force constants are from frozen waves at 6 distinct wavevectors, on a superlattice that is at least 14 Å across.", "Its magnetic state has less symmetry than its space group, as has any distortion that comes with it, which can split modes, and where it makes two kinds of one named point, the softer is listed.", "The LO–TO splitting is from Born charges and ε∞ found by perturbation theory with PBEsol+U, on the crystal as relaxed in PBEsol+U, with a U of 6.2 eV on W, so the longitudinal modes and the highest frequency are less sure than the rest.", "The sums over the modes are given whether or not the crystal survives to each temperature, and leave out anharmonicity, thermal expansion and the spins' part.", "An instability between the calculated wavevectors could be missed, as could a weak one to a uniform strain.", "The Debye temperature is that of a Debye spectrum with the same mean frequency, and can lie far from the usual one, which rests on the sound waves.", "The dispersion's lines are in the reciprocal axes of the conventional cell, and run from Γ up to the wave that doubles the primitive cell. A point with * is interpolated, which is least sure for the lowest branches, and can make a real mode imaginary. At ζ = 0 the longitudinal modes have their shift for that direction.", "Wavevectors q are in the reciprocal axes of the conventional cell.", "The values leave out spin–orbit coupling.", "The remaining notes are on the crystal's structure and ground state.", "The gap in r²SCAN+U may be too narrow, but a U on Mo or W can also open a gap in a crystal that is really a metal.", "The magnetic orders were compared without spin–orbit coupling, which is strong on W, and can change which is lowest.", "r²SCAN+U can choose the wrong magnetic order, or give one to a crystal that really has none."], "caution": "The crystal's structure or ground state is in some doubt; see the notes after the results.", "values": {"has_imaginary_modes": false, "highest_frequency_cm-1": 790, "optical_frequencies_at_gamma_cm-1": [78, 84, 96, 98, 100, 101, 108, 110, 124, 139, 146, 160, 166, 171, 172, 185, 189, 199, 204, 216, 221, 236, 242, 254, 267, 273, 290, 293, 306, 318, 320, 326, 355, 362, 366, 376, 384, 390, 393, 396, 409, 418, 424, 424, 446, 458, 470, 512, 527, 535, 535, 542, 548, 569, 590, 603, 606, 623, 624, 648, 720, 767, 788], "frequencies_at_zone_boundary_cm-1": {"q = (1, 0, 1/2)": [71, 81, 88, 88, 104, 104, 109, 113, 116, 118, 134, 138, 138, 141, 157, 160, 176, 182, 185, 186, 192, 199, 209, 213, 215, 240, 248, 272, 281, 292, 294, 302, 323, 335, 337, 343, 361, 362, 366, 383, 390, 397, 407, 408, 413, 431, 438, 444, 449, 453, 514, 525, 537, 550, 563, 573, 601, 610, 610, 621, 630, 649, 682, 720, 767, 789], "q = (0, 0, 1/2)": [71, 73, 81, 85, 86, 102, 107, 112, 124, 127, 130, 139, 140, 151, 160, 164, 168, 172, 175, 182, 189, 191, 199, 222, 225, 263, 264, 271, 274, 276, 302, 303, 306, 309, 327, 344, 353, 356, 372, 382, 388, 393, 400, 405, 423, 432, 436, 446, 456, 465, 506, 514, 538, 558, 559, 584, 590, 604, 604, 628, 633, 642, 676, 727, 770, 780], "q = (1/2, 1/2, 0)": [74, 78, 82, 88, 90, 107, 108, 115, 124, 130, 133, 141, 145, 146, 158, 166, 168, 173, 178, 184, 188, 194, 202, 206, 224, 249, 254, 274, 279, 285, 298, 302, 315, 327, 330, 351, 357, 363, 371, 380, 390, 394, 407, 412, 424, 427, 440, 444, 449, 462, 509, 522, 538, 544, 555, 576, 600, 603, 612, 626, 633, 651, 674, 737, 758, 788], "q = (1/2, 1/2, 1/2)": [81, 85, 89, 92, 98, 102, 105, 108, 120, 132, 141, 144, 148, 154, 161, 167, 168, 169, 175, 177, 181, 192, 199, 205, 231, 243, 258, 267, 284, 287, 292, 303, 311, 317, 327, 338, 347, 368, 372, 375, 384, 398, 402, 413, 421, 424, 436, 437, 455, 459, 513, 518, 528, 556, 569, 576, 601, 604, 610, 629, 631, 651, 699, 725, 755, 789], "q = (1, 0, 0)": [86, 90, 90, 90, 96, 98, 105, 106, 123, 137, 139, 143, 155, 158, 161, 163, 166, 169, 172, 178, 182, 188, 196, 199, 226, 241, 263, 267, 272, 276, 299, 304, 311, 322, 343, 350, 357, 363, 371, 378, 388, 398, 406, 408, 410, 424, 430, 450, 452, 458, 516, 525, 538, 541, 558, 582, 597, 610, 613, 632, 638, 641, 688, 718, 773, 782]}, "dispersion_cm-1": {"(ζ, 0, 0)": {"ζ = 0": [0, 0, 0, 78, 84, 96, 98, 100, 105, 110, 113, 124, 142, 146, 163, 167, 171, 178, 189, 192, 199, 209, 221, 221, 237, 243, 254, 267, 273, 290, 293, 306, 320, 326, 328, 362, 365, 368, 384, 390, 392, 395, 409, 415, 421, 424, 433, 446, 470, 492, 512, 527, 535, 542, 542, 569, 590, 603, 604, 614, 623, 648, 683, 721, 767, 788], "ζ = 1/2*": [49, 52, 87, 89, 96, 97, 102, 111, 116, 119, 126, 129, 137, 145, 162, 167, 172, 178, 178, 184, 188, 198, 207, 211, 217, 251, 259, 266, 276, 283, 295, 301, 318, 333, 342, 351, 361, 364, 379, 385, 386, 404, 407, 409, 415, 416, 433, 448, 459, 471, 521, 526, 535, 546, 546, 576, 591, 609, 609, 625, 627, 645, 685, 721, 770, 785], "ζ = 1": [86, 90, 90, 90, 96, 98, 105, 106, 123, 137, 139, 143, 155, 158, 161, 163, 166, 169, 172, 178, 182, 188, 196, 199, 226, 241, 263, 267, 272, 276, 299, 304, 311, 322, 343, 350, 357, 363, 371, 378, 388, 398, 406, 408, 410, 424, 430, 450, 452, 458, 516, 525, 538, 541, 558, 582, 597, 610, 613, 632, 638, 641, 688, 718, 773, 782]}, "(0, ζ, 0)": {"ζ = 0": [0, 0, 0, 80, 84, 96, 100, 100, 101, 108, 115, 131, 139, 146, 160, 166, 171, 172, 185, 192, 204, 216, 217, 222, 236, 242, 259, 267, 273, 290, 293, 307, 318, 322, 333, 355, 366, 376, 384, 389, 393, 396, 409, 415, 418, 424, 441, 458, 470, 481, 512, 527, 535, 540, 548, 569, 582, 603, 606, 623, 624, 638, 689, 720, 767, 788], "ζ = 1/2*": [72, 74, 90, 90, 100, 106, 109, 111, 113, 134, 136, 138, 142, 152, 160, 163, 165, 173, 179, 186, 191, 194, 201, 205, 218, 253, 257, 272, 279, 287, 294, 305, 309, 324, 331, 353, 358, 364, 372, 384, 384, 402, 404, 412, 424, 428, 431, 442, 454, 465, 517, 523, 531, 547, 552, 574, 599, 604, 612, 628, 634, 644, 681, 744, 750, 789], "ζ = 1": [86, 90, 90, 90, 96, 98, 105, 106, 123, 137, 139, 143, 155, 158, 161, 163, 166, 169, 172, 178, 182, 188, 196, 199, 226, 241, 263, 267, 272, 276, 299, 304, 311, 322, 343, 350, 357, 363, 371, 378, 388, 398, 406, 408, 410, 424, 430, 450, 452, 458, 516, 525, 538, 541, 558, 582, 597, 610, 613, 632, 638, 641, 688, 718, 773, 782]}, "(0, 0, ζ)": {"ζ = 0": [0, 0, 0, 78, 84, 96, 98, 100, 101, 110, 113, 124, 139, 146, 163, 166, 171, 172, 185, 189, 199, 204, 221, 225, 238, 244, 254, 267, 273, 290, 294, 306, 318, 320, 326, 362, 365, 373, 384, 390, 390, 393, 409, 412, 418, 424, 430, 446, 470, 508, 512, 527, 535, 536, 542, 569, 590, 603, 605, 620, 623, 648, 674, 720, 767, 788], "ζ = 1/4*": [45, 48, 79, 86, 90, 97, 102, 102, 112, 118, 120, 124, 134, 143, 162, 167, 169, 178, 182, 182, 195, 199, 212, 226, 233, 242, 251, 269, 282, 286, 298, 304, 314, 315, 322, 357, 358, 367, 376, 382, 391, 397, 402, 408, 421, 427, 439, 446, 464, 473, 518, 523, 532, 549, 553, 576, 589, 602, 604, 626, 627, 646, 675, 723, 768, 785], "ζ = 1/2": [71, 73, 81, 85, 86, 102, 107, 112, 124, 127, 130, 139, 140, 151, 160, 164, 168, 172, 175, 182, 189, 191, 199, 222, 225, 263, 264, 271, 274, 276, 302, 303, 306, 309, 327, 344, 353, 356, 372, 382, 388, 393, 400, 405, 423, 432, 436, 446, 456, 465, 506, 514, 538, 558, 559, 584, 590, 604, 604, 628, 633, 642, 676, 727, 770, 780]}}, "density_of_states": {"bin_width_cm-1": 40, "percent_of_modes": [0, 2, 12, 8, 12, 4, 6, 7, 6, 8, 8, 4, 2, 5, 3, 7, 2, 2, 2, 2]}, "mean_frequency_cm-1": 341, "mean_frequency_by_element_cm-1": {"Y": 168, "W": 172, "O": 438}, "debye_temperature_of_the_mean_frequency_K": 654, "widest_gap_cm-1": 21, "branch_groups": [{"branches": 62, "range_cm-1": [0, 652], "kinetic_energy_percent": {"O": 61, "Y": 19, "W": 19}}, {"branches": 3, "range_cm-1": [673, 773], "kinetic_energy_percent": {"O": 97}}, {"branches": 1, "range_cm-1": [780, 790], "kinetic_energy_percent": {"O": 99}}], "zero_point_energy_meV_per_atom": 63.4, "vibrational_free_energy_meV_per_atom": {"50 K": 63, "100 K": 62, "200 K": 52, "298 K": 34, "600 K": -56, "1000 K": -231}, "vibrational_entropy_J_per_K_mol_atoms": {"50 K": 1.3, "100 K": 5.2, "200 K": 13.5, "298 K": 20.5, "600 K": 35.7, "1000 K": 47.8}, "isochoric_heat_capacity_J_per_K_mol_atoms": {"50 K": 3.2, "100 K": 8.4, "200 K": 15.7, "298 K": 19.5, "600 K": 23.3, "1000 K": 24.3}, "isochoric_specific_heat_at_298_K_J_per_g_K": 0.325, "mean_on_site_force_constant_N_per_m": {"Y": 189, "W": 442, "O": 207}, "rms_displacement_along_one_axis_at_298_K_Å": {"Y": 0.074, "W": 0.054, "O": 0.076}, "rms_displacement_along_one_axis_at_0_K_Å": {"Y": 0.037, "W": 0.026, "O": 0.054}, "rms_displacement_by_axis_at_298_K_Å": {"Y": {"a": 0.076, "b": 0.074, "c": 0.074}, "W": {"a": 0.056, "b": 0.054, "c": 0.054}, "O": {"a": 0.078, "b": 0.076, "c": 0.076}}}, "structure": {"cell": {"a": 12.416, "b": 7.274, "c": 7.307, "beta": 123.97}, "sites": [["Y", "2a", 0, 0, 0], ["Y", "2c", 0, 0, 0.5], ["Y", "4e", 0.25, 0.25, 0], ["W", "2b", 0, 0.5, 0], ["W", "2d", 0, 0.5, 0.5], ["W", "4f", 0.25, 0.25, 0.5], ["O", "4i", 0.1243, 0, 0.8749], ["O", "4i", 0.1628, 0, 0.3929], ["O", "4i", 0.4094, 0, 0.1522], ["O", "8j", 0.1199, 0.2929, 0.1621], ["O", "8j", 0.1309, 0.2753, 0.6039]], "relaxed_in": "r²SCAN+U (U = 3 eV on W)", "starting_structure": "a calculated one from the Alexandria database"}, "ground_state": {"method": "r²SCAN+U", "program": "dft", "energy_above_hull_meV_per_atom": 52, "magnetic_order": "antiferromagnetic", "kind_of_order_is_decided_in_this_method": false}, "notes_on_the_results": {"notes": ["The optical frequencies at Γ are without the shift of the longitudinal modes, which takes none above the highest.", "The zone's boundary is listed only where a wave doubles the cell. The softest mode there has 70% of its kinetic energy on W and 23% on Y, and moves the atoms mostly along b. Y moves furthest.", "The forces are those of its calculated antiferromagnetic order at 0 K.", "The remaining notes are on the crystal's structure and ground state.", "Another structure of this formula, one from the Materials Project in space group I4_1/a, lies 5 meV per atom below the crystal.", "The lowest calculated mixture of competing phases rests on the fitted energy of W, with which that metal's compounds are usually off by 0.1 eV for each of its atoms, and seldom by over 0.3. Alloys and other metal-rich compounds of W are left out in r²SCAN+U, and one of them might lower the mixture.", "The magnetic order is undecided, since the lowest states are too close to rank with confidence.", "In its magnetic order, a distortion shifts atoms by up to 0.05 Å, which is averaged out in the structure that is given.", "The ground state's band edges weren't searched for again with spin–orbit coupling, so its gap with that may be too wide."]}, "run_times": {"this_property": ["r²SCAN+U single point, 323 runs (spin-polarised): from 81 s (44 atoms, 64 k-points) to 6.3 min (88 atoms, 32 k-points) on 16 vCPUs, summing to 19 h.", "PBEsol+U single point, 2 runs (44 atoms, 24 k-points, spin-polarised): 19 to 34 s each on 16 vCPUs (AMD EPYC).", "PBEsol+U search for the lowest filling of the orbitals (44 atoms, 4 k-points, spin-polarised, light settings): 98 s on 4 vCPUs (AMD EPYC).", "PBEsol+U relaxation, 2 runs (44 atoms, spin-polarised): 54 s (72 k-points, 2 steps) and 1.7 min (24 k-points, 11 steps) on 16 vCPUs (AMD EPYC).", "PBEsol+U single point with band energies, 2 runs (44 atoms, 72 k-points, spin-polarised): 73 s (bands at 20 k-points) and 94 s (bands at 53 k-points) on 16 vCPUs (AMD EPYC).", "PBEsol+U DFPT permittivity and Born charges with their ground state (44 atoms, 30 k-points, further k-points of its own for the field's response, spin-polarised): 11 s on one H100 GPU.", "phonopy, phonon spectrum and thermal properties from given force constants (22 atoms): 18 s on 4 vCPUs (Intel Xeon).", "phonopy, phonon density of states from given force constants (22 atoms): 7 s on 4 vCPUs (Intel Xeon).", "phonopy, phonon dispersion from given force constants (22 atoms): 2 s on 4 vCPUs (Intel Xeon).", "Together these used 306 vCPU-hours and 11 s of an H100."]}}